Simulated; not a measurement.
{"formula": "V5Ni", "space_group": "Cmmm", "property": "magnetic moments under pressure", "method": {"name": "r²SCAN, from cells of slightly less and more volume with the shape and atoms relaxed, at 0 K", "program": "dft", "known_error": "In our tests of r²SCAN on three strongly magnetic metals, the net moment's fall with pressure was within 12% of the measured one in two of them, but three times too small in YFe₂, and in 29 crystals whose d ln m/d ln V was 1 or more, another meta-GGA found no magnetic order in half, and typically differed by a factor of two in the rest."}, "notes": ["The remaining notes are on the crystal's structure and ground state.", "r²SCAN can give a metal moments that are too large, or that the real one lacks, and can choose the wrong order."], "structure": {"cell": {"a": 4.209, "b": 12.167, "c": 2.986}, "sites": [["V", "2a", 0, 0, 0], ["V", "4i", 0, 0.3322, 0], ["V", "4j", 0, 0.1644, 0.5], ["Ni", "2c", 0.5, 0, 0.5]], "relaxed_in": "r²SCAN", "starting_structure": "a calculated one from the Alexandria database"}, "values": {"log_moment_slope_with_log_volume": 10.5, "hydrostatic_bulk_modulus_GPa": 180}, "ground_state": {"method": "r²SCAN", "program": "dft", "energy_above_hull_meV_per_atom": 47, "magnetic_order": "ferrimagnetic"}, "notes_on_the_results": {"notes": ["With 2% less and more volume (steps of 0.02 in ln V), and the shape and atoms relaxed, in the same magnetic order, the pressure changes by +3.77 and −3.42 GPa, which is a bulk modulus of 180 GPa. Each 1% of volume changes a by 0.27%, b by 0.43% and c by 0.30%.", "The integral of the spin density's size, which is 0.34 μB per atom, changes by −21.96% when squeezed and by +20.00% when stretched, so d ln m/d ln V is 10.49. The net moment changes by −0.018 and +0.022 μB per formula unit."]}, "run_times": {"this_property": ["r²SCAN relaxation in a fixed cell, 10 runs (6 atoms, 1,056 k-points, spin-polarised): from 20 s to 43 s (both of those: 3 steps) on 16 vCPUs, summing to 4.5 min."]}}